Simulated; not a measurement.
{"formula": "LiH3As2O7", "space_group": "C2/m", "property": "Bader charges", "method": {"name": "r²SCAN, with Bader's analysis of the density", "program": "our DFT code", "known_error": "In our tests on over 100 crystals, our DFT code's and VASP's mean charges of an element differed by 0.01 e in the median, and by about 0.3 e at most, in perchlorates, where our DFT code's match a calculation with all the electrons."}, "notes": ["Sites are numbered by element in the order of the structure's list, and are given only where an element's atoms differ by 0.05 e or more.", "A Bader charge is not an oxidation state: in a salt it's usually smaller, and in an alloy it also counts how the atoms share the space.", "Our own script averages the atoms' charges, and gives any maximum of the density on a bond between two like atoms of a non-metal or metalloid to those atoms.", "The remaining notes are on the crystal's structure and ground state.", "The gap in r²SCAN is typically 20 to 30% too narrow, by our tests."], "structure": {"cell": {"a": 11.465, "b": 9.175, "c": 5.62, "beta": 115.52}, "sites": [["Li", "4g", 0, 0.1512, 0], ["H", "4i", 0.3121, 0, 0.6743], ["H", "8j", 0.1309, 0.1522, 0.5058], ["As", "4h", 0, 0.3472, 0.5], ["As", "4i", 0.2707, 0, 0.0443], ["O", "4i", 0.1336, 0, 0.0674], ["O", "4i", 0.2325, 0, 0.7106], ["O", "4i", 0.4233, 0, 0.5902], ["O", "8j", 0.0747, 0.2197, 0.3709], ["O", "8j", 0.1368, 0.346, 0.8389]], "relaxed_in": "r²SCAN", "starting_structure": "a measured one from the Crystallography Open Database"}, "values": {"mean_charges_e": {"Li": 0.92, "H": 0.65, "As": 2.88, "O": -1.23}, "charges_of_unlike_sites_e": {"As1": 2.93, "As2": 2.84, "O1": -1.26, "O2": -1.24, "O3": -1.23, "O4": -1.24, "O5": -1.2}, "mean_basin_volumes_Å3": {"Li": 3.2, "H": 1.7, "As": 6.7, "O": 15.9}}, "ground_state": {"method": "r²SCAN", "program": "our DFT code", "energy_above_hull_meV_per_atom": 0, "magnetic_order": "none"}, "run_times": {"this_property": ["Our DFT code, r²SCAN single point with Bader charges (26 atoms, 147 k-points): 11 s on 16 vCPUs (AMD EPYC)."]}}